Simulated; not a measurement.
{"formula": "Bi12NiO20", "space_group": "I23", "property": "surface energy and work function", "of": {"face": "(3 0 1)", "termination": "Bi, with Bi at 0.10 Å and 3 O at 0.28 Å beneath it as cut"}, "method": {"name": "r²SCAN on a slab", "program": "dft", "known_error": "In our r²SCAN tests on four faces of Fe and Ni, work functions were 0.25 to 1.0 eV too low, and Fe's mean surface energy matched measurement; other magnets' are untested."}, "notes": ["The slab was started in the crystal's magnetic order, and no other was tried at the face.", "The surface stress is rough: in our test on one face of a metal, it went from 0.8 to 1.9 N/m with the mesh and the thickness.", "The moments are sizes, for each element's outermost atoms, however deep those lie. Each is within a sphere whose radius is about 0.4 of its atom's shortest bond, so a change in that bond at the face changes the value by that alone.", "The cut parts a slightly buckled plane of atoms, and a face that ends in the whole plane can have very different values.", "The cut breaks 14.7 Bi–O (2.08 to 2.65 Å) bonds per nm², for the two new faces together.", "The slab's atoms weren't shaken in DFT, so any distortion that orders the orbitals at the face may have been missed. In our tests with a U on six faces whose ions have a choice of orbitals, shaking lowered two surface energies, by 12 and 23%.", "The slab is bare and stoichiometric. A learned potential (PET-OMat) chose its cut and starting positions, from which r²SCAN relaxed it, with its middle held. A reconstruction may have been missed, and no other thickness was tried.", "The values leave out spin–orbit coupling.", "The remaining notes are on the crystal's structure and ground state.", "Without a U, r²SCAN can turn an insulating oxide or halide with moments into a metal.", "r²SCAN can give a metal moments that are too large, or that the real one lacks, and can choose the wrong order."], "caution": "Some of these results are doubtful; see the notes after them.", "structure": {"cell": {"a": 10.177}, "sites": [["Bi", "24f", 0.0159, 0.1763, 0.3179], ["Ni", "2a", 0, 0, 0], ["O", "8c", 0.1957, 0.1957, 0.1957], ["O", "8c", 0.3971, 0.3971, 0.3971], ["O", "24f", 0.0122, 0.3672, 0.7485]], "relaxed_in": "r²SCAN", "starting_structure": "a calculated one from the Alexandria database", "slab": {"atoms": 132, "thickness_A": 12.9, "surface_cell": {"a": 10.19, "b": 16.85, "gamma": 72.4}}}, "values": {"surface_energy_J_per_m2": 0.55, "work_function_eV": null, "tensile_surface_stress_averaged_over_directions_N_per_m": -0.1, "outer_atoms_move_out_from_slab_middle_A": {"Bi": -0.22}, "moment_within_spheres_of_topmost_atoms_μB": {"O": 0.08, "Ni": 1.8}, "their_moment_within_spheres_in_the_crystal_μB": {"O": {"least": 0, "greatest": 0.37}, "Ni": 1.96}}, "ground_state": {"method": "r²SCAN", "program": "dft", "energy_above_hull_meV_per_atom": 27, "magnetic_order": "ferromagnetic", "kind_of_order_is_decided_in_this_method": false}, "notes_on_the_results": {"notes": ["The crystal has next to no gap, but the slab has one of 0.78 eV, and its Fermi level is taken at the middle of that. So its levels are unreliable, and aren't given as values.", "By its gap, even the slab's middle seems to have lost the crystal's carriers. So the surface energy and stress may depend on the slab's thickness, and needn't be a thick crystal's.", "Relaxing forms new Bi–O bonds of 2.07 Å in place of severed ones.", "It moves O atoms by up to 2.6 Å, so the values are of a face that has rearranged, and may no longer end as it was cut.", "In r²SCAN+U (U = 2.4 eV on Ni) the crystal has a gap of 0.07 eV. Here it's relaxed and cut without the U, which our slabs keep only for closed shells, or for magnets with a clear gap. The slab's d or f electrons may still have settled in other orbitals than the crystal's, which isn't checked directly.", "The remaining notes are on the crystal's structure and ground state.", "The magnetic order is undecided, since the lowest states are too close to rank with confidence.", "A distortion to a lower symmetry strains the crystal by up to 0.2% and shifts atoms by up to 0.04 Å, which is averaged out in the structure that is given.", "The ground state's Fermi level lies about 0.2 eV below a gap of about 1.1 eV, with 1 hole between them for every 33 atoms."]}, "run_times": {"this_property": ["The learned potential PET-OMat, first guess at the structure, which DFT may not use (33 atoms): 16 s on 4 vCPUs (AMD EPYC).", "The learned potential PET-OMat, screening and relaxations of candidate slabs, 7 runs: from 10 s (at most 96 atoms) to 4.3 min (at most 145 atoms, 6 faces) on 16 vCPUs, summing to 13 min.", "r²SCAN relaxation in a fixed cell (132 atoms, 16 k-points, spin-polarised, cell with vacuum, 10 steps): 13 min on 32 vCPUs (Intel Xeon).", "r²SCAN relaxation in a fixed cell, 4 runs (spin-polarised, cell with vacuum): from 7.5 min (66 atoms, 25 k-points, 7 steps) to 52 min (99 atoms, 16 k-points, 25 steps) on 16 vCPUs (Intel Xeon), summing to 87 min.", "r²SCAN single point, 2 runs (spin-polarised): 15 min (33 atoms, 756 k-points) and 16 min (132 atoms, 36 k-points, cell with vacuum) on 32 vCPUs (Intel Xeon).", "r²SCAN single point, 6 runs (spin-polarised): from 5.9 min (33 atoms, 441 k-points) to 19 min (99 atoms, 36 k-points, cell with vacuum) on 16 vCPUs (Intel Xeon), summing to 70 min.", "r²SCAN single point with band energies (132 atoms, 36 k-points, bands at 10 k-points, spin-polarised, cell with vacuum): 15 min on 32 vCPUs (Intel Xeon).", "r²SCAN single point with band energies (66 atoms, 49 k-points, bands at 13 k-points, spin-polarised, cell with vacuum): 9.6 min on 16 vCPUs (Intel Xeon).", "Together these used 80 vCPU-hours.", "These runs were for 5 cuts of its faces together."]}}